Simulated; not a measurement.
{"formula": "Sr11InSb9", "space_group": "Iba2", "property": "surface energy and band edges", "of": {"face": "(0 1 0)", "termination": "half a plane of Sr, with half a plane of Sr at 0.66 Å and SrSb at 1.27 Å beneath it as cut"}, "method": {"name": "r²SCAN+rVV10 on a slab", "program": "dft"}, "notes": ["The cut isn't flat, but goes round some atoms.", "The slab is bare and stoichiometric. A learned potential (PET-OMat) chose its cut and starting positions, from which r²SCAN+rVV10 relaxed it.", "The values leave out spin–orbit coupling.", "The remaining notes are on the crystal's structure and ground state.", "Without spin–orbit coupling, a narrow gap in r²SCAN+rVV10 of a compound of Sb, Te, Hg or Tl can be too wide as well as too narrow."], "caution": "Some of these results are doubtful; see the notes after them.", "structure": {"cell": {"a": 12.423, "b": 13.13, "c": 17.573}, "sites": [["Sr", "4a", 0, 0, 0], ["Sr", "8c", 0.0734, 0.2777, 0.0219], ["Sr", "8c", 0.0902, 0.2727, 0.3381], ["Sr", "8c", 0.1589, 0.1739, 0.6797], ["Sr", "8c", 0.1835, 0.4464, 0.5514], ["Sr", "8c", 0.1855, 0.442, 0.8098], ["In", "4a", 0, 0, 0.2862], ["Sb", "4b", 0, 0.5, 0.4286], ["Sb", "8c", 0.0339, 0.396, 0.1828], ["Sb", "8c", 0.1291, 0.1164, 0.1767], ["Sb", "8c", 0.1464, 0.1385, 0.8684], ["Sb", "8c", 0.1766, 0.1782, 0.4974]], "relaxed_in": "r²SCAN+rVV10", "starting_structure": "a measured one from the Crystallography Open Database", "slab": {"atoms": 84, "thickness_A": 13.1, "surface_cell": {"a": 12.42, "b": 17.57, "gamma": 90.0}}}, "values": {"surface_energy_J_per_m2": null, "ionisation_energy_eV": null, "electron_affinity_eV": null}, "ground_state": {"method": "r²SCAN+rVV10", "program": "dft", "energy_above_hull_meV_per_atom": 0, "magnetic_order": "none"}, "notes_on_the_results": {"notes": ["More than 3.5 Å below the face, neighbouring atoms move 0.5 Å against each other as the slab relaxes, so it may no longer be a piece of this crystal. So its figures are unreliable, and none is given as a value.", "The cut breaks 16.5 Sr–Sb (3.25 to 3.81 Å) bonds per nm², besides 5.5 Sr–Sr (3.78 to 3.96 Å) and 1.8 Sr–Sb (4.14 Å) contacts, for the two new faces together."], "on_the_method": {"known_error": "None applies, since it gives no value."}}, "run_times": {"this_property": ["The learned potential PET-OMat, first guess at the structure, which DFT may not use (42 atoms): 10 s on 4 vCPUs (Intel Xeon).", "The learned potential PET-OMat, screening and relaxations of candidate slabs, 3 runs (at most 128 atoms): from 66 s (1 face) to 5.8 min (12 faces) on 16 vCPUs (AMD EPYC), summing to 9.4 min.", "r²SCAN+rVV10 relaxation in a fixed cell, 8 runs (cell with vacuum): from 34 s (42 atoms, 4 k-points, 6 steps) to 11 min (126 atoms, 9 k-points, 6 steps) on 16 vCPUs (AMD EPYC), summing to 31 min.", "r²SCAN+rVV10 single point, 21 runs: from 20 s (42 atoms, 12 k-points) to 7.2 min (126 atoms, 9 k-points, cell with vacuum) on 16 vCPUs (AMD EPYC), summing to 54 min.", "r²SCAN+rVV10 single point, 3 runs (126 atoms, 25 k-points, cell with vacuum): 6.5 to 14 min each on 32 vCPUs, summing to 28 min.", "r²SCAN+rVV10 single point with band energies, 4 runs: from 13 s (42 atoms, 2×2×2 k-mesh, bands at 1 k-point) to 15 min (126 atoms, 9 k-points, bands at 14 k-points, cell with vacuum) on 16 vCPUs (AMD EPYC), summing to 21 min.", "r²SCAN+rVV10 single point with band energies (126 atoms, 25 k-points, bands at 14 k-points, cell with vacuum): 15 min on 32 vCPUs (AMD EPYC).", "HSE06 single point (42 atoms, 4 k-points): 34 s on 32 vCPUs (AMD EPYC).", "HSE06 single point, 2 runs (84 atoms, 4 k-points, cell with vacuum): 10 to 11 min each on 16 vCPUs (AMD EPYC).", "Together these used 60 vCPU-hours.", "These runs were for 5 cuts of its faces together."]}}